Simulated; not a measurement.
{"material": "amorphous Sn₇₇Mg₁₆Zn₇ oxide", "family": "amorphous oxide semiconductors", "design": {"base": "Sn", "second": "Mg", "second_percent": 16, "third": "Zn", "third_percent": 7, "fourth": null, "fourth_percent": 0}, "nominal_atomic_percent": {"Mg": 5.78, "O": 63.9, "Sn": 27.8, "Zn": 2.53}, "method": "One cell of this glass, which learned potentials quenched from the melt and DFT then relaxed. One cell's values scatter about the glass's. Springs kept the hot anions from pairing. So fast a quench leaves more disorder than a real glass has, and the composition may really crystallise or unmix. VASP then calculated the cells in r²SCAN+rVV10 at one k-point, without spin. A cell counts as relaxed if no force is over 0.15 eV/Å. A learned potential proposes how the ions follow a strain or a field, and directions in which it slides are pinned. That can leave one cell's modulus a fifth too high. The moduli are Voigt's averages, an upper bound. Neighbours are counted within 1.32 times the cation's usual distance to its three nearest anions, and their means are over the cations. The mean bond length averages each kind of bond's median. The formation energy is from the elements' crystals and molecules, whose runs had their own cutoff and k-meshes, with no correction. The electrons' responses are plain r²SCAN's. The spectrum is of independent electrons on a finer mesh, with the empty bands raised by HSE06's shift. Tauc's line is fitted where α is 30,000 to 200,000 per cm, and no gap is given where it ends well below the cells' lowest transitions. The index is at 633 nm, from ε∞ in a finite field, with that spectrum's dispersion.", "check_against_measurements": {"summary": "Against measurements on dense films and bulk glasses of oxides and oxynitrides, this method's mean error, and its root-mean-square error in a change, were: density 1% low and 5% (45 cases); Young's modulus 18% low and 21% (29 cases); index 1% high and 3% (34 cases); dielectric constant κ 3% low and 37% (76 cases); Tauc gap 13% low and 23% (31 cases, and 1 with no value). Over amorphous materials of all sorts, they were 1% high and 2% for 50 bond lengths, and 1% high and 13% for 53 coordination numbers. No formation energy or thermal conductivity was compared.", "properties": {"density": {"bar": "met", "least_change_taken_as_resolved": "12%"}, "Young's modulus": {"bar": "missed, with an error in a change of 21% (23% among films), against a bar of 11% and 64% for predicting no change", "least_change_taken_as_resolved": "26%"}, "refractive index": {"bar": "missed, with an error in a change of 4.1% among films, against a bar of 3.5% and 19% for predicting no change", "least_change_taken_as_resolved": "7%"}, "dielectric constant κ": {"bar": "missed, with an error in a change of 37% (45% among films), against a bar of 15% and 90% for predicting no change", "least_change_taken_as_resolved": "57%"}, "mean bond length": {"bar": "missed, with an error in a change of 2.7% among films, against a bar of 2% and 22% for predicting no change", "least_change_taken_as_resolved": "4%"}, "mean coordination number": {"bar": "missed, with an error in a change of 13% (15% among films), against a bar of 10% and 69% for predicting no change", "least_change_taken_as_resolved": "17%"}}}, "atoms_in_the_cell": {"Mg": 6, "O": 65, "Sn": 28, "Zn": 3}, "density_g_per_cm3": 5.874, "youngs_modulus_gpa": 117.899, "mean_coordination": 5.541, "mean_bond_length_angstrom": 2.062, "formation_energy_ev_per_atom": -1.849, "bulk_modulus_gpa": 106.159, "shear_modulus_gpa": 44.832, "failures": [], "structure_from_the_learned_potential": {"cubic_cell_side_angstrom": 11.032, "positions_angstrom": {"Mg": [[9.018, 2.247, 10.116], [2.707, 7.296, 2.66], [3.961, 10.648, 6.311], [10.074, 6.5, 10.404], [0.942, 5.91, 5.8], [6.131, 1.423, 6.016]], "O": [[6.401, 0.477, 2.121], [3.17, 5.428, 2.01], [8.827, 0.522, 2.675], [10.486, 1.728, 0.286], [7.808, 9.722, 8.624], [8.746, 8.402, 6.194], [8.375, 8.56, 10.915], [4.656, 2.35, 7.009], [0.315, 3.703, 1.996], [10.131, 10.099, 1.123], [5.974, 7.049, 10.386], [1.404, 8.908, 2.98], [3.513, 8.511, 9.51], [6.4, 6.646, 4.785], [5.542, 10.326, 10.663], [1.384, 1.063, 2.092], [1.491, 4.122, 6.818], [9.211, 5.712, 1.196], [0.274, 1.267, 6.662], [0.895, 9.454, 6.904], [2.402, 10.723, 4.932], [10.741, 1.608, 4.191], [2.027, 3.297, 10.928], [7.536, 3.172, 10.928], [6.745, 2.687, 4.684], [4.086, 2.307, 2.25], [0.28, 4.64, 4.52], [4.264, 8.232, 3.63], [3.693, 8.622, 6.276], [5.474, 1.766, 9.963], [8.235, 0.251, 10.725], [0.84, 5.517, 10.248], [6.316, 8.918, 1.818], [8.864, 3.333, 2.658], [1.421, 1.856, 9.049], [3.231, 3.801, 8.591], [2.535, 2.598, 4.881], [7.956, 0.319, 5.98], [9.556, 3.148, 6.302], [6.315, 4.689, 2.663], [7.212, 4.736, 6.711], [5.74, 10.944, 7.418], [4.104, 5.935, 6.957], [0.547, 6.411, 2.246], [6.275, 7.921, 7.543], [6.775, 9.261, 4.667], [8.974, 8.491, 2.819], [4.602, 4.709, 4.787], [8.648, 5.755, 4.115], [7.939, 1.792, 8.437], [0.985, 10.411, 10.086], [3.259, 0.85, 10.663], [2.456, 6.823, 4.718], [9.906, 8.124, 8.905], [0.182, 8.025, 0.077], [10.163, 3.604, 8.952], [4.909, 0.35, 4.692], [1.443, 6.921, 7.566], [3.23, 8.156, 0.985], [3.048, 0.218, 7.885], [8.476, 5.918, 9.233], [10.217, 5.918, 6.892], [10.107, 0.05, 8.534], [3.844, 10.718, 2.202], [0.057, 7.718, 5.13]], "Sn": [[3.279, 7.494, 7.908], [8.018, 10.12, 1.428], [7.451, 7.658, 9.197], [1.722, 8.854, 4.986], [1.076, 0.066, 8.06], [5.341, 9.909, 3.339], [4.852, 0.936, 0.861], [9.301, 1.284, 7.04], [10.823, 8.376, 2.005], [3.568, 3.917, 6.439], [10.397, 1.775, 2.303], [4.448, 6.905, 5.141], [10.174, 5.035, 2.964], [7.709, 4.411, 1.285], [0.5, 2.88, 5.42], [8.118, 7.693, 4.42], [3.759, 1.845, 8.856], [8.934, 4.648, 7.651], [6.755, 0.316, 9.272], [10.577, 7.883, 7.086], [9.888, 9.775, 10.129], [1.579, 4.884, 1.014], [2.95, 1.056, 3.516], [7.12, 9.578, 6.694], [1.393, 1.322, 0.071], [6.88, 4.647, 4.745], [4.962, 8.475, 0.176], [1.177, 3.916, 9.007]], "Zn": [[4.39, 4.15, 2.767], [1.942, 8.735, 10.698], [7.527, 1.693, 3.345]]}}, "structure_relaxed_by_dft": {"cubic_cell_side_angstrom": 10.998, "positions_angstrom": {"Mg": [[8.985, 2.242, 10.079], [2.688, 7.262, 2.656], [3.945, 10.627, 6.286], [10.051, 6.48, 10.369], [0.938, 5.89, 5.785], [6.12, 1.42, 5.998]], "O": [[6.384, 0.486, 2.102], [3.174, 5.417, 1.991], [8.802, 0.491, 2.697], [10.448, 1.72, 0.275], [7.776, 9.684, 8.599], [8.705, 8.353, 6.196], [8.346, 8.54, 10.896], [4.637, 2.33, 6.973], [0.314, 3.686, 1.985], [10.116, 10.083, 1.117], [5.961, 6.997, 10.386], [1.411, 8.891, 2.977], [3.526, 8.491, 9.489], [6.387, 6.635, 4.774], [5.537, 10.289, 10.638], [1.375, 1.055, 2.088], [1.489, 4.114, 6.794], [9.186, 5.706, 1.185], [0.281, 1.26, 6.625], [0.879, 9.425, 6.882], [2.387, 10.695, 4.923], [10.688, 1.61, 4.176], [2.032, 3.276, 10.897], [7.495, 3.159, 10.889], [6.722, 2.683, 4.671], [4.073, 2.306, 2.234], [0.282, 4.628, 4.503], [4.244, 8.21, 3.621], [3.681, 8.6, 6.258], [5.46, 1.777, 9.938], [8.212, 0.258, 10.697], [0.849, 5.506, 10.207], [6.305, 8.875, 1.825], [8.821, 3.325, 2.632], [1.406, 1.858, 9.008], [3.234, 3.794, 8.568], [2.531, 2.595, 4.86], [7.931, 0.306, 5.951], [9.52, 3.147, 6.277], [6.294, 4.705, 2.648], [7.173, 4.722, 6.695], [5.715, 10.916, 7.394], [4.102, 5.905, 6.936], [0.555, 6.393, 2.24], [6.211, 7.893, 7.549], [6.762, 9.237, 4.649], [8.953, 8.469, 2.812], [4.59, 4.695, 4.764], [8.633, 5.74, 4.106], [7.908, 1.792, 8.398], [0.981, 10.381, 10.049], [3.249, 0.83, 10.622], [2.448, 6.791, 4.703], [9.863, 8.095, 8.889], [0.187, 7.992, 0.074], [10.13, 3.588, 8.933], [4.893, 0.356, 4.673], [1.456, 6.901, 7.552], [3.218, 8.128, 0.993], [3.042, 0.21, 7.863], [8.437, 5.889, 9.221], [10.189, 5.888, 6.89], [10.067, 0.046, 8.492], [3.828, 10.681, 2.184], [0.046, 7.687, 5.111]], "Sn": [[3.301, 7.467, 7.893], [7.998, 10.084, 1.428], [7.422, 7.631, 9.185], [1.717, 8.821, 4.978], [1.072, 0.067, 8.027], [5.324, 9.881, 3.328], [4.835, 0.942, 0.854], [9.272, 1.279, 6.998], [10.801, 8.36, 1.996], [3.564, 3.904, 6.411], [10.349, 1.757, 2.287], [4.439, 6.883, 5.121], [10.146, 5.02, 2.947], [7.674, 4.418, 1.262], [0.502, 2.872, 5.398], [8.104, 7.675, 4.408], [3.749, 1.84, 8.827], [8.893, 4.625, 7.637], [6.733, 0.318, 9.247], [10.546, 7.852, 7.076], [9.855, 9.756, 10.093], [1.581, 4.866, 1.006], [2.937, 1.052, 3.503], [7.08, 9.538, 6.678], [1.387, 1.31, 0.068], [6.867, 4.638, 4.724], [4.954, 8.442, 0.193], [1.177, 3.912, 8.967]], "Zn": [[4.381, 4.139, 2.761], [1.943, 8.717, 10.665], [7.5, 1.683, 3.336]]}}, "run_times": ["melt and quench on the learned potential PET-MAD-S 1.6 (with VASP's single points, to correct its pressure), 6 runs (100 to 102 atoms): 2,572 to 4,518 s each on 16 vCPUs (AMD EPYC).", "r²SCAN+rVV10 relaxation in VASP, 6 runs (100 to 102 atoms): 774 to 1,159 s each on 16 vCPUs (AMD EPYC, Intel Xeon).", "r²SCAN response to a field in VASP, 4 runs (100 to 102 atoms): 1,326 to 3,745 s each on 16 vCPUs (AMD EPYC, Intel Xeon).", "r²SCAN+rVV10 force constants in VASP, 4 runs (100 to 102 atoms): 1,050 to 1,847 s each on 16 vCPUs (AMD EPYC, Intel Xeon).", "r²SCAN+rVV10 elastic constants in VASP, 6 runs (100 to 102 atoms): 2,248 to 2,885 s each on 16 vCPUs (AMD EPYC, Intel Xeon).", "HSE06 levels in VASP, 4 runs (100 to 102 atoms): 283 to 407 s each on 16 vCPUs (AMD EPYC, Intel Xeon).", "r²SCAN optical spectrum in VASP, 4 runs (100 to 102 atoms): 1,197 to 2,048 s each on 16 vCPUs (AMD EPYC, Intel Xeon)."]}